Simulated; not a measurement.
{"formula": "CsPbVS4", "space_group": "P2_1/m", "property": "orbital make-up of the electronic states", "method": {"name": "r²SCAN+rVV10, with Löwdin's projections of the states", "program": "our DFT code", "known_error": "In our tests on 61 crystals, our DFT code and VASP agreed within 0.05 eV on a centre and 1 point on a share nine times in ten, but another choice of orbitals often changes a share by 10 to 60% of itself, and typically moves a centre by 0.1 eV, or by 0.3 for an early metal's d and 0.7 for a metal's p."}, "notes": ["Our DFT code projects the states on free atoms' orbitals, made orthogonal by Löwdin's method, and our own script averages over energy, so counts and shares are approximate.", "A shell's centre is the mean energy of the middle 80% of its filled states, over all its element's atoms, and its marks are the means around their 10% and 90% points. Its count includes its share of the bonds, so a formally empty shell has one too.", "Energies are from the valence-band top, and states are counted down to −17 eV. A shell may have gaps between its marks, so its centre is a mean and needn't be a level. Weight in a distant band can pull a mark far out, and the centre too.", "The shares of the highest filled and the lowest empty state are means over any states that are degenerate with them. Those within 0.3 eV can differ, since a flatter band nearby can outweigh that state.", "The rest of the states lies in shells that aren't named, such as most elements' outer s, or in no orbital, as between the atoms. Most metals' empty p shells aren't projected on, so their neighbours' counts and shares take in part of that weight.", "The empty d shell of Cs isn't projected on, so the other atoms' shares take in part of that weight.", "These states are calculated without spin–orbit coupling, which would split Cs 5p and Pb 6p."], "caution": "The crystal's structure or ground state is in some doubt; see the notes after the results.", "values": {"filled_shells": {"Cs 5p": {"electrons_per_atom": 6.0, "centre_eV": -7.31, "lower_mark_eV": -7.4, "upper_mark_eV": -7.0}, "Pb 6s": {"electrons_per_atom": 1.9, "centre_eV": -6.37, "lower_mark_eV": -8.6, "upper_mark_eV": -0.9}, "Pb 6p": {"electrons_per_atom": 1.4, "centre_eV": null, "lower_mark_eV": null, "upper_mark_eV": -1.2}, "V 3d": {"electrons_per_atom": 3.7, "centre_eV": -2.15, "lower_mark_eV": null, "upper_mark_eV": -1.1}, "S 3p": {"electrons_per_atom": 4.6, "centre_eV": -1.69, "lower_mark_eV": -3.2, "upper_mark_eV": -0.3}}, "shares_within_0.3_eV_of_the_valence_band_top_percent": {"S 3p": 87, "Pb 6s": 5, "V 3d": 5, "Pb 6p": 1, "the rest": 2}, "shares_within_0.3_eV_of_the_conduction_band_bottom_percent": {"V 3d": 68, "S 3p": 19, "Pb 6p": 9, "the rest": 4}, "shares_of_the_highest_filled_state_percent": {"S 3p": 80, "Pb 6s": 11, "V 3d": 6, "Pb 6p": 2, "the rest": 2}, "shares_of_the_lowest_empty_state_percent": {"V 3d": 70, "Pb 6p": 15, "S 3p": 12, "the rest": 4}}, "structure": {"cell": {"a": 6.702, "b": 6.858, "c": 9.245, "beta": 108.19}, "sites": [["Cs", "2e", 0.2172, 0.25, 0.4303], ["Pb", "2e", 0.255, 0.25, 0.9502], ["V", "2e", 0.6958, 0.25, 0.8221], ["S", "2e", 0.8882, 0.25, 0.6749], ["S", "2e", 0.891, 0.25, 0.0543], ["S", "4f", 0.5077, 0.5005, 0.2151]], "relaxed_in": "r²SCAN+rVV10", "starting_structure": "a calculated one from the Alexandria database"}, "ground_state": {"method": "r²SCAN+rVV10", "program": "our DFT code", "energy_above_hull_meV_per_atom": 0, "magnetic_order": "none"}, "notes_on_the_results": {"notes": ["Part of Pb 6p lies far down, among the s bands, which pull its lower mark down to −11.7 eV, and can pull its centre too, which comes out at −3.80 eV, so neither is given as a value.", "Part of V 3d lies far down, among the s bands, which pull its lower mark down to −5.6 eV, so that isn't given as a value.", "The highest energy at which Cs 5p holds most of the states is −7.12 eV, with no empty range between that and the next filled states.", "The remaining notes are on the crystal's structure and ground state.", "Spin–orbit coupling narrows the gap in r²SCAN+rVV10 little, if at all. In our tests on such compounds of Pb, Bi or Po, that gap was typically 20 to 30% narrower than HSE06's, which may itself be too wide."]}, "run_times": {"this_property": ["Our DFT code, r²SCAN+rVV10 single point with density of states (14 atoms, 48 k-points, 504-point k-mesh for the density of states): 67 s on 16 vCPUs (Intel Xeon)."]}}